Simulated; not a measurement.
{"formula": "TlSrVO4", "space_group": "P2_12_12_1", "property": "band gap under pressure", "method": {"name": "r²SCAN, from cells of slightly less and more volume with the shape and atoms relaxed, at 0 K", "program": "dft", "known_error": "In our tests of r²SCAN on nine mostly stiff crystals without moments, the gap's dE/d ln V was on average 1.0 eV from the measured one and its dE/dP 7 meV per GPa, though a soft crystal's error per GPa can be many times that."}, "notes": ["The slopes leave out spin–orbit coupling, which can change them.", "The remaining notes are on the crystal's structure and ground state.", "In our tests on thirteen oxides of pentavalent V, the gap in r²SCAN was from 13% narrower than the measured one to 30% wider, and more often wider."], "structure": {"cell": {"a": 5.863, "b": 7.572, "c": 10.01}, "sites": [["Tl", "4a", 0.0211, 0.0857, 0.422], ["Sr", "4a", 0.0234, 0.2508, 0.7949], ["V", "4a", 0.0155, 0.5319, 0.418], ["O", "4a", -0.001, 0.4486, 0.5776], ["O", "4a", 0.069, 0.7517, 0.4357], ["O", "4a", 0.238, 0.9923, 0.1643], ["O", "4a", 0.2459, 0.4504, 0.3329]], "relaxed_in": "r²SCAN", "starting_structure": "a measured one from the Crystallography Open Database"}, "values": {"gap_slope_with_pressure_meV_per_GPa": -41.4, "gap_slope_with_log_volume_eV": 2.67, "least_direct_gap_slope_with_log_volume_eV": 2.6, "hydrostatic_bulk_modulus_GPa": 64.5}, "ground_state": {"method": "r²SCAN", "program": "dft", "energy_above_hull_meV_per_atom": 0, "band_gap_eV": 3.45, "band_gap_with_spin_orbit_eV": 3.37, "magnetic_order": "none"}, "notes_on_the_results": {"notes": ["With 2% less and more volume (steps of 0.02 in ln V), and the shape and atoms relaxed, the pressure changes by +1.36 and −1.22 GPa, which is a bulk modulus of 64.5 GPa. Each 1% of volume changes a by 0.33%, b by 0.34% and c by 0.32%.", "The r²SCAN gap changes by −55 meV when squeezed and by +52 meV when stretched, so dE/d ln V is 2.67 eV and dE/dP is −41.4 meV per GPa.", "The least direct gap changes by −54 meV when squeezed and by +50 meV when stretched, so its dE/d ln V is 2.60 eV and its dE/dP is −40.3 meV per GPa."]}, "run_times": {"this_property": ["r²SCAN relaxation in a fixed cell, 6 runs (28 atoms, 90 k-points): from 25 s (3 steps) to 49 s (5 steps) on 16 vCPUs (AMD EPYC), summing to 3.7 min.", "r²SCAN single point with band energies, 3 runs (28 atoms, 24 k-points, bands at 55 k-points): 19 to 33 s each on 16 vCPUs (AMD EPYC), summing to 77 s.", "Together these used 79 vCPU-minutes."]}}